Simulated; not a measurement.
{"formula": "FeSiP6", "space_group": "C2/m", "property": "plasma frequency and Fermi velocity", "method": {"name": "r²SCAN", "program": "The DFT code and BoltzTraP2 26.3.1", "known_error": "In our tests on 28 metals, its plasma frequencies missed the measured ones by 13% in the median and were mostly too high, most of all in the magnets Fe and FeSn, at 1.7 and 2.6 times the measured."}, "notes": ["BoltzTraP2 interpolated the bands from 622 irreducible k-points. The sums over the Fermi surface are at 300 K, without spin–orbit coupling. The plasma frequency is Drude's, unscreened. All electrons are taken to have one mean free path λ, which isn't calculated. Correlations that make electrons heavier are left out.", "The remaining notes are on the crystal's structure and ground state.", "r²SCAN puts the magnetic metals Cr, Fe and Co too low in energy beside many of their compounds, so one that has been made can seem unstable, most of all where that element is among its competing phases."], "caution": "Some of these results are doubtful; see the notes after them.", "structure": {"cell": {"a": 11.136, "b": 7.909, "c": 7.878, "beta": 134.86}, "sites": [["Fe", "4e", 0.25, 0.25, 0], ["Si", "4f", 0.25, 0.25, 0.5], ["P", "4i", 0.1382, 0, 0.2712], ["P", "4i", 0.1575, 0, 0.0121], ["P", "8j", 0.0152, 0.3598, 0.8692], ["P", "8j", 0.1385, 0.1474, 0.6524]], "relaxed_in": "r²SCAN", "starting_structure": "a calculated one from the Alexandria database"}, "values": {"plasma_frequency_eV": 0.6, "rms_fermi_velocity_1e5_m_per_s": 3.02, "resistivity_times_mean_free_path_1e-16_ohm_m2": 433, "lowest_plasma_frequency_eV": 0.5, "highest_plasma_frequency_eV": 0.69, "resistivity_times_mean_free_path_along_best_axis_1e-16_ohm_m2": 343, "resistivity_times_mean_free_path_along_worst_axis_1e-16_ohm_m2": 571}, "ground_state": {"method": "r²SCAN", "program": "dft", "energy_above_hull_meV_per_atom": 53, "magnetic_order": "none"}, "notes_on_the_results": {"notes": ["The plasma frequency is 0.69 eV along b, 0.58 at 3° from the normal to the ab plane and 0.50 at 3° from a, with a root mean square of 0.60. On their own k-mesh, these sums have 0.023 states per eV and atom at the Fermi level.", "The resistivity times λ is 343 × 10⁻¹⁶ Ω m² along b, 443 at 2° from the normal to the ab plane and 571 at 2° from a, with a harmonic mean of 433.", "In this method it has few carriers, whose number rests on a slight overlap of the bands, so these figures are only rough."]}, "run_times": {"this_property": ["r²SCAN single point with band energies, 5 runs (16 atoms, 192 k-points): from 14 s (bands at 234 k-points) to 35 s (bands at 622 k-points) on 16 vCPUs (AMD EPYC), summing to 2.0 min.", "BoltzTraP2, band interpolation and Boltzmann transport, 3 runs (16 atoms, 3 bands): from 2 s (86 irreducible k-points) to 3 s (622 irreducible k-points) on 4 vCPUs (Intel Xeon), summing to 7 s.", "Together these used 32 vCPU-minutes."]}}